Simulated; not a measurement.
{"formula": "CuB2O4", "space_group": "I-42d", "property": "electric field gradients and quadrupole couplings", "method": {"name": "r²SCAN", "program": "dft", "known_error": "In our tests on 74 crystals, none a known magnet or with a U, 83 quadrupole couplings lay typically 10% from the measured ones, but small ones can be far off, and in four salts with nearly degenerate d orbitals Fe's Mössbauer splittings were mostly 1.6 to 3 times too large."}, "notes": ["The gradients are for atoms at rest. Vzz is the tensor's principal value of largest size. A coupling is the size of eQVzz/h, for the isotope's tabulated quadrupole moment Q (Stone, IAEA, INDC(NDS)-0833, 2021). A site's number counts its element's sites in the structure's order.", "The gradients are those of the magnetic state, whose order, uneven filling of the orbitals or slight distortion can give a site a gradient or an asymmetry that the structure's symmetry forbids. Where it makes a site's atoms differ, the largest is given. An NQR line leaves out the hyperfine field of that order, which would split it.", "The remaining notes are on the crystal's structure and ground state.", "r²SCAN can choose the wrong magnetic order, or give one to a crystal that really has none."], "caution": "The crystal's structure or ground state is in some doubt; see the notes after the results.", "values": {"sites": {"Cu1": {"Vzz_1e21_V_per_m2": -9.45, "asymmetry": 0.0, "Vzz_axis": "along c", "isotope": "63Cu", "quadrupole_coupling_size_MHz": 50.3, "highest_NQR_line_MHz": 25.1}, "Cu2": {"Vzz_1e21_V_per_m2": -7.62, "asymmetry": 0.27, "Vzz_axis": "at 90° to its shortest bond (to O)", "isotope": "63Cu", "quadrupole_coupling_size_MHz": 40.5, "highest_NQR_line_MHz": 20.5}, "B1": {"Vzz_1e21_V_per_m2": 0.036, "asymmetry": 0.08, "isotope": "11B", "quadrupole_coupling_size_MHz": 0.035, "highest_NQR_line_MHz": 0.018}, "B2": {"Vzz_1e21_V_per_m2": -0.112, "asymmetry": 0.32, "isotope": "11B", "quadrupole_coupling_size_MHz": 0.11, "highest_NQR_line_MHz": 0.056}, "O1": {"Vzz_1e21_V_per_m2": -12.2, "asymmetry": 0.25, "isotope": "17O", "quadrupole_coupling_size_MHz": 7.52, "highest_NQR_line_MHz": 2.23}, "O2": {"Vzz_1e21_V_per_m2": -10.9, "asymmetry": 0.35, "isotope": "17O", "quadrupole_coupling_size_MHz": 6.78, "highest_NQR_line_MHz": 1.99}, "O3": {"Vzz_1e21_V_per_m2": -10.4, "asymmetry": 0.36, "isotope": "17O", "quadrupole_coupling_size_MHz": 6.43, "highest_NQR_line_MHz": 1.88}, "O4": {"Vzz_1e21_V_per_m2": -9.56, "asymmetry": 0.35, "isotope": "17O", "quadrupole_coupling_size_MHz": 5.92, "highest_NQR_line_MHz": 1.74}}}, "structure": {"cell": {"a": 11.483, "c": 5.626}, "sites": [["Cu", "4a", 0, 0, 0], ["Cu", "8d", 0.4182, 0.25, 0.125], ["B", "8d", 0.9995, 0.25, 0.125], ["B", "16e", 0.1477, 0.6851, 0.4473], ["O", "8d", 0.2528, 0.25, 0.125], ["O", "8d", 0.5837, 0.25, 0.125], ["O", "16e", 0.0697, 0.6588, 0.2448], ["O", "16e", 0.074, 0.1879, 0.2979]], "relaxed_in": "r²SCAN", "starting_structure": "a measured one from the Crystallography Open Database"}, "ground_state": {"method": "r²SCAN", "program": "dft", "energy_above_hull_meV_per_atom": 0, "magnetic_order": "ferrimagnetic", "kind_of_order_is_decided_in_this_method": false}, "notes_on_the_results": {"notes": ["By Löwdin's projections, Cu1's d orbitals hold 9.29 electrons, and dxy + dx²−y² − (dxz + dyz)/2 − dz² is −0.61, with z along the axis of Vzz; Cu2's d orbitals hold 9.27 electrons, and dxy + dx²−y² − (dxz + dyz)/2 − dz² is −0.62, with z along the axis of Vzz. These counts move charge from anions to cations, so they compare only between sites with like neighbours, and to about 0.03 electron. A positive imbalance makes Vzz more positive, but uneven p orbitals, which aren't counted, often outweigh it.", "The remaining notes are on the crystal's structure and ground state.", "The magnetic order is undecided, since the lowest states are too close to rank with confidence.", "The gap depends on the order: in r²SCAN and on the same k-points, another state, with opposed spins and no net moment, has a gap that is 0.13 eV wider.", "Without a U, the gap in r²SCAN of a compound with moments on an open d shell can be several times too narrow."]}, "run_times": {"this_property": ["r²SCAN single point with electric field gradients (42 atoms, 160 k-points, spin-polarised): 54 s on 16 vCPUs (AMD EPYC).", "r²SCAN single point (42 atoms, 160 k-points, spin-polarised): 84 s on 16 vCPUs (AMD EPYC).", "Together these used 37 vCPU-minutes."]}}